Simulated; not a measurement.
{"formula": "Ba3(BO3)2", "space_group": "C2/m", "property": "band gap under pressure", "method": {"name": "r²SCAN, from cells of slightly less and more volume with the shape and atoms relaxed, at 0 K", "program": "dft", "known_error": "In our tests of r²SCAN on nine mostly stiff crystals without moments, the gap's dE/d ln V was on average 1.0 eV from the measured one and its dE/dP 7 meV per GPa, though a soft crystal's error per GPa can be many times that."}, "notes": ["The remaining notes are on the crystal's structure and ground state.", "The gap in r²SCAN is typically 20 to 30% too narrow, by our tests."], "caution": "Some of these results are doubtful; see the notes after them.", "values": {"gap_slope_with_pressure_meV_per_GPa": null, "gap_slope_with_log_volume_eV": null, "least_direct_gap_slope_with_log_volume_eV": null, "hydrostatic_bulk_modulus_GPa": 52.6}, "structure": {"cell": {"a": 9.878, "b": 5.462, "c": 7.24, "beta": 117.85}, "sites": [["Ba", "2a", 0, 0, 0], ["Ba", "4i", 0.1989, 0, 0.6708], ["B", "4i", 0.4614, 0, 0.2697], ["O", "4i", 0.3037, 0, 0.1667], ["O", "8j", 0.0433, 0.2816, 0.317]], "relaxed_in": "r²SCAN", "starting_structure": "a calculated one from the Alexandria database"}, "ground_state": {"method": "r²SCAN", "program": "dft", "energy_above_hull_meV_per_atom": 32, "band_gap_eV": 3.51, "magnetic_order": "none"}, "notes_on_the_results": {"notes": ["With 2% less and more volume (steps of 0.02 in ln V), and the shape and atoms relaxed, the pressure changes by +1.26 and −0.85 GPa, which is a bulk modulus of 52.6 GPa. Each 1% of volume changes a by 0.11%, b by 0.02% and c by 0.71%, and the angles too.", "The r²SCAN gap changes by 0 meV when squeezed and by +40 meV when stretched. Those make no single slope. The squeezed side alone gives a dE/d ln V of −0.02 eV and the stretched side 1.99, and neither counts as a result.", "The least direct gap changes by 0 meV when squeezed and by +40 meV when stretched. Those make no single slope. The squeezed side alone gives a dE/d ln V of −0.02 eV and the stretched side 1.99, and neither counts as a result.", "The remaining notes are on the crystal's structure and ground state.", "The crystal lies 32 meV per atom above another structure of this formula, one from our own calculations in space group C2/c."]}, "run_times": {"this_property": ["r²SCAN relaxation in a fixed cell, 9 runs (11 atoms, 240 k-points): from 13 s (2 steps) to 38 s (5 steps) on 16 vCPUs, summing to 3.2 min.", "r²SCAN single point with band energies, 3 runs (11 atoms, 60 k-points, bands at 60 k-points): 31 to 32 s each on 4 vCPUs (Intel Xeon), summing to 94 s.", "Together these used 57 vCPU-minutes."]}}